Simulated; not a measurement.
{"formula": "Fe3O4", "space_group": "Fd-3m", "property": "the elastic constants, and the bulk, shear and Young's moduli", "method": {"name": "small strains, starting from the crystal as relaxed in r²SCAN", "program": "VASP 6.6.1", "run_in": "r²SCAN", "as_run": ["VASP strained the relaxed crystal, in r²SCAN."], "in_general": "The cell is strained slightly along each independent direction, its atoms are relaxed, and the elastic constants are read from the stresses, in the ground state's own method and magnetic order. The moduli are Hill's means for a dense polycrystal at 0 K. They say how a perfect crystal gives at first, and nothing of when it yields or breaks. Our DFT code, VASP or ABINIT gives the forces and stresses, and our own scripts fit the constants to them. Outside our DFT code they also relax the atoms, and they correct VASP's stress for its cutoff.", "caveats": ["The ground state's runs didn't search the filling of the open d or f shell, so a state of lower energy, perhaps with a gap, may have been missed."]}, "notes": ["VASP strained the relaxed crystal, in r²SCAN."], "caution": "Some of these results are doubtful; see the notes after them.", "structure": {"origin_choice": 2, "cell": {"a": 8.35}, "sites": [["Fe", "8a", 0.125, 0.125, 0.125], ["Fe", "16d", 0.5, 0.5, 0.5], ["O", "32e", 0.2547, 0.2547, 0.2547]], "relaxed_in": "r²SCAN", "starting_structure": "a measured one from the Crystallography Open Database"}, "values": {"bulk_modulus_in_GPa": null, "shear_modulus_in_GPa": null, "Young's_modulus_in_GPa": null}, "notes_on_the_results": {"notes": ["Stiffness: no reliable result. A strained cell lies 3.0 meV per atom lower than it would if its stress were linear in the strain, so the stresses give no reliable elastic constants. That can happen where a strain lets an open shell's orbitals or spins settle into another state, or where the crystal is near an instability.", "A linear fit to the stresses all the same gives, in GPa, C₁₁ = 270, C₁₂ = 158, C₄₄ = 33.2 (atoms relaxed under strains of about 2%). Hill's mean of those gives a bulk modulus of 195 GPa and a shear modulus of 41.0 GPa. These numbers may be far off, and don't count as results."]}, "run_times": {"this_calculation": ["The learned potential PET-OMat, finite-difference Hessian to precondition DFT's relaxation, 3 runs (14 atoms): 9 to 11 s each on 4 vCPUs (AMD EPYC), summing to 30 s.", "VASP, r²SCAN relaxation in a fixed cell for the elastic constants, 2 runs (14 atoms, 10×10×10 k-mesh, spin-polarised, 7 steps): 2.1 to 2.5 h each on 32 vCPUs (AMD EPYC).", "VASP, r²SCAN relaxation in a fixed cell for the elastic constants (14 atoms, 10×10×10 k-mesh, spin-polarised, 3 steps): 31 min on 16 vCPUs (AMD EPYC).", "Together these used 156 vCPU-hours."]}}